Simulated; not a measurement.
{"material": "amorphous SiO₂/largely crystalline HfO₂ with an oxide layer of Te, at 10.9×10¹⁴ cations/cm²", "family": "thinner and thicker dipole layers between amorphous silica and largely crystalline hafnia", "design": {"dopant": "Te", "codopant": null, "share": 50, "cations": 12}, "added_cations_1e14_per_cm2": {"Te": 10.88}, "method": "Learned potentials made this structure. NEP89 quenched the two films, and PET-MAD relaxed them, and then, with every mass set to 25 u, melted the middle of the stack at 5000 K, held it at 3200 K for 4.5 ps, cooled it to 1400 K in 9 ps and then to 100 K, and relaxed it. r²SCAN at 500 eV (PAW, Γ point, dipole correction) then relaxed it for up to 12 steps, towards 0.12 eV/Å. Atoms tagged 0 stayed where the potentials put them, and those tagged 2 moved as one body. The undoped stacks' and crystalline oxides' values were calculated beforehand in the DFT code, with the same PAW files. A threshold shift is the vacuum step of a blank, which is the same stack with a layer of HfO₂, less this stack's. The blank's layer has as many cations as this one. What HSE06 adds to the blank is taken from a blank with eight. No cell was tested for whether bonds still join the silica to the hafnia.", "check_against_measurements": "At this dose the method failed its check. With La, Al and Y, mean shifts from the blank were 0.37 V off, where predicting no shift gives 0.29, though the three came out in the measured order. From the stack with no layer, which wasn't the check's zero, they were 0.20 V off. The measured values were interpolated or scaled from other doses, and the other elements and quantities are unchecked at this one. No measured shift was compared for Te.", "limits": "There is no silicon channel, gate metal or fixed charge, and the layer was put at the interface by hand. The potentials have no explicit long-range electrostatics. PET-MAD's energies favour large dipoles more than r²SCAN's do, so it probably exaggerates differences between layers. The slab's free faces can set its gap. The melt's height is fixed by an assumed volume for each oxide, which the added thickness mostly repeats.", "note": "This is one small glass. Its step scatters from glass to glass by 0.6 to 1.2 V, depending on the layer, so only the mean of many is a prediction. A state's shares are as the DFT code divides it among the atoms, and another division would give other shares.", "zero_of_the_shifts": "The blank only adds HfO₂ to HfO₂, which should shift nothing, yet its vacuum step lies 0.41 ± 0.05 V from that of the stack with no layer, for an unknown cause. So the zero of these shifts is unsure by about that much, and those from the blank were mostly more negative than the measured ones.", "threshold_shift_of_all_cells_V": {"mean": -0.941, "standard_error": 0.08, "cells": 128, "mean_from_the_stack_with_no_layer": -0.531}, "r2SCAN": {"vacuum_step_hafnia_less_silica_eV": -0.307, "slab_gap_eV": 2.472, "highest_filled_state_shares": {"Si": 0.0, "O": 0.76, "Hf": 0.05, "Te": 0.19}, "lowest_empty_state_shares": {"Si": 0.0, "O": 0.42, "Hf": 0.01, "Te": 0.57}, "threshold_shift_V": -1.516, "largest_force_left_eV_per_angstrom": 0.799, "dopants": {"Te": {"effective_coordination_number": 3.39, "oxygen_bond_angstrom": 1.938, "share_of_its_oxygens_on_Si": 0.24, "share_of_its_oxygens_on_Hf": 0.41}}, "Si_O_Si_bridges": 44, "oxygens_on_one_Si": 8, "O_O_bonds": 0}, "structure_from_the_learned_potentials": {"cell_angstrom": [10.5, 10.5, 32.0], "elements": "Si Si Si O O O O O Si O O O O O O O O O Si O Si O O O Si O O O O O Si O Si O O Si Si O Si Si Si O O O Si O O O Si O O Si O Si Si O O O O O O O O Si O O O Si Si O Si Si Hf O O Hf Hf O Hf O O O O O O Hf O Hf O Hf Hf O O Hf Hf O O O O Hf O O Hf O O O O Hf Hf Hf O Hf O O O O O Hf O O O O O Hf O Hf Hf O Hf O O O Hf O Hf O O O O O Hf O O O O O O O Te O Te O O O Te Te O O O O Te Te Te Te O O O Te O O O O Te O O Te O O Te O", "tags": "101000110010010110110100101010110101100011110110011011010001100101011000122122212221121222221212122211121121112211112121112121221111222221211121111111111111111111111111111111111111", "positions_angstrom": [[4.932, 8.213, 11.531], [5.356, 6.507, 5.991], [5.519, 1.642, 9.306], [4.18, 5.397, 5.83], [1.628, 4.806, 5.758], [1.114, 8.47, 7.925], [4.824, 2.487, 10.468], [6.011, 4.255, 12.828], [8.049, 5.33, 6.203], [6.78, 2.412, 8.656], [9.729, 1.127, 13.246], [6.089, 2.103, 6.139], [2.906, 4.525, 8.054], [2.666, 2.742, 12.089], [0.042, 10.028, 6.126], [8.824, 2.863, 11.384], [5.158, 6.865, 12.434], [6.75, 5.894, 5.398], [2.861, 5.581, 9.288], [5.796, 9.445, 12.161], [1.043, 8.726, 6.333], [5.398, 7.954, 9.986], [2.514, 9.02, 5.774], [9.442, 9.755, 8.459], [0.801, 1.995, 9.494], [4.476, 9.098, 7.677], [3.341, 8.571, 11.506], [7.927, 3.803, 6.711], [1.098, 7.398, 12.324], [8.487, 1.21, 6.908], [9.614, 4.107, 10.703], [2.395, 2.162, 9.627], [0.017, 8.71, 9.083], [7.872, 8.506, 13.659], [3.513, 2.834, 6.117], [3.333, 3.037, 10.664], [9.337, 1.323, 11.668], [0.571, 7.324, 5.672], [4.574, 1.642, 6.49], [4.758, 7.742, 8.511], [6.552, 2.882, 13.604], [0.086, 1.104, 10.669], [6.053, 0.357, 10.109], [6.378, 1.566, 12.625], [0.358, 5.767, 6.111], [0.265, 3.498, 9.754], [0.9, 9.114, 10.39], [5.62, 6.753, 7.574], [9.351, 6.058, 8.637], [1.586, 5.999, 10.219], [8.743, 4.989, 9.681], [4.083, 9.208, 6.096], [7.618, 6.193, 12.038], [1.254, 5.856, 11.81], [9.804, 0.37, 7.33], [9.65, 7.404, 9.482], [4.896, 7.964, 5.372], [0.142, 5.61, 7.732], [4.504, 1.344, 8.095], [8.211, 0.168, 11.453], [9.475, 6.534, 14.093], [0.369, 1.413, 8.035], [4.37, 0.25, 5.672], [6.308, 5.84, 12.969], [9.456, 5.36, 5.376], [2.286, 5.243, 12.891], [3.315, 7.041, 8.677], [1.751, 8.778, 11.728], [6.579, 0.282, 11.644], [8.207, 6.273, 7.523], [3.06, 4.377, 6.431], [7.349, 2.369, 7.119], [8.059, 4.875, 22.459], [9.791, 5.24, 26.572], [6.294, 8.047, 26.628], [8.09, 10.164, 22.483], [1.045, 9.198, 26.196], [9.793, 10.49, 26.573], [8.042, 3.947, 26.201], [2.08, 4.445, 15.75], [1.043, 7.728, 24.806], [1.041, 5.204, 24.614], [2.792, 5.24, 26.568], [4.548, 0.852, 20.887], [7.233, 7.364, 18.382], [2.793, 1.364, 25.098], [8.685, 5.679, 16.579], [8.045, 9.197, 26.201], [6.29, 2.797, 26.628], [6.292, 1.361, 25.103], [1.042, 3.948, 26.196], [8.04, 2.476, 24.814], [2.716, 3.788, 22.736], [2.794, 6.614, 25.098], [6.322, 2.332, 21.174], [4.551, 10.453, 24.615], [6.26, 9.031, 22.704], [2.794, 8.05, 26.623], [4.548, 5.204, 24.616], [4.543, 3.948, 26.198], [2.818, 6.293, 23.024], [2.666, 9.03, 22.611], [2.849, 7.398, 21.303], [8.044, 7.727, 24.812], [9.963, 9.053, 22.557], [8.071, 8.623, 21.085], [8.042, 5.201, 24.618], [9.75, 2.311, 21.205], [4.313, 0.803, 18.838], [1.008, 4.869, 22.524], [4.545, 7.728, 24.81], [9.791, 1.362, 25.101], [9.934, 6.952, 18.987], [6.33, 3.809, 22.724], [8.606, 0.991, 16.656], [6.399, 6.386, 22.869], [8.042, 10.452, 24.618], [2.662, 2.378, 21.131], [6.292, 5.238, 26.575], [9.687, 6.354, 22.929], [4.87, 4.218, 17.063], [8.019, 3.49, 20.898], [1.041, 10.453, 24.614], [1.062, 10.267, 22.498], [9.796, 8.05, 26.624], [4.476, 10.189, 22.511], [4.546, 9.198, 26.199], [1.041, 2.477, 24.807], [9.848, 7.507, 21.203], [9.75, 3.77, 22.742], [6.238, 1.06, 22.913], [0.423, 9.315, 15.551], [6.294, 6.612, 25.102], [4.543, 2.478, 24.809], [9.792, 6.613, 25.1], [6.293, 10.488, 26.577], [2.794, 10.49, 26.567], [9.784, 1.081, 22.958], [2.791, 2.8, 26.622], [8.039, 0.981, 21.03], [4.499, 4.792, 22.52], [2.814, 1.09, 22.907], [9.793, 2.8, 26.625], [5.948, 2.219, 19.023], [4.906, 1.205, 16.905], [4.452, 6.14, 21.054], [8.988, 9.735, 18.708], [4.516, 3.36, 21.079], [8.92, 7.528, 12.487], [2.936, 2.114, 19.154], [1.877, 10.084, 14.779], [1.474, 9.906, 12.854], [2.784, 7.149, 19.183], [5.674, 2.69, 14.921], [9.819, 2.37, 14.678], [1.665, 8.484, 18.543], [0.494, 3.556, 13.699], [4.492, 8.691, 21.042], [3.606, 4.638, 10.388], [1.087, 8.775, 20.408], [9.972, 0.778, 17.911], [8.123, 7.063, 15.391], [8.472, 5.852, 18.69], [2.433, 3.595, 13.924], [9.593, 2.171, 19.05], [3.574, 6.722, 16.461], [0.972, 1.012, 20.968], [3.116, 5.158, 17.235], [6.052, 9.818, 19.074], [8.128, 3.148, 14.03], [6.688, 6.083, 14.564], [2.964, 9.825, 18.359], [6.201, 7.648, 21.281], [1.366, 1.405, 14.929], [1.056, 6.322, 21.163], [7.294, 9.289, 17.859], [10.273, 5.162, 11.776], [0.964, 3.536, 20.918], [6.05, 2.699, 16.973], [8.31, 6.078, 20.75]]}, "structure_after_r2SCAN": {"cell_angstrom": [10.5, 10.5, 32.0], "elements": "Si Si Si O O O O O Si O O O O O O O O O Si O Si O O O Si O O O O O Si O Si O O Si Si O Si Si Si O O O Si O O O Si O O Si O Si Si O O O O O O O O Si O O O Si Si O Si Si Hf O O Hf Hf O Hf O O O O O O Hf O Hf O Hf Hf O O Hf Hf O O O O Hf O O Hf O O O O Hf Hf Hf O Hf O O O O O Hf O O O O O Hf O Hf Hf O Hf O O O Hf O Hf O O O O O Hf O O O O O O O Te O Te O O O Te Te O O O O Te Te Te Te O O O Te O O O O Te O O Te O O Te O", "tags": "101000110010010110110100101010110101100011110110011011010001100101011000122122212221121222221212122211121121112211112121112121221111222221211121111111111111111111111111111111111111", "positions_angstrom": [[4.862, 8.233, 11.489], [5.356, 6.507, 5.991], [5.513, 1.651, 9.304], [4.18, 5.397, 5.83], [1.628, 4.806, 5.758], [1.114, 8.47, 7.925], [4.825, 2.529, 10.437], [5.812, 4.24, 12.769], [8.049, 5.33, 6.203], [6.78, 2.412, 8.656], [9.467, 1.178, 13.324], [6.089, 2.103, 6.139], [2.906, 4.525, 8.054], [2.713, 2.685, 12.092], [0.042, 10.028, 6.126], [8.761, 2.883, 11.376], [4.994, 6.832, 12.31], [6.75, 5.894, 5.398], [2.842, 5.581, 9.286], [5.788, 9.405, 12.14], [1.043, 8.726, 6.333], [5.392, 7.983, 9.966], [2.514, 9.02, 5.774], [9.442, 9.755, 8.459], [0.776, 1.991, 9.523], [4.476, 9.098, 7.677], [3.292, 8.648, 11.462], [7.927, 3.803, 6.711], [1.078, 7.415, 12.312], [8.487, 1.21, 6.908], [9.573, 4.109, 10.705], [2.372, 2.158, 9.629], [0.017, 8.71, 9.083], [7.832, 8.411, 13.615], [3.513, 2.834, 6.117], [3.32, 3.034, 10.664], [9.274, 1.344, 11.712], [0.571, 7.324, 5.672], [4.574, 1.642, 6.49], [4.758, 7.742, 8.511], [6.336, 2.852, 13.535], [0.047, 1.137, 10.719], [5.996, 0.34, 10.088], [6.315, 1.54, 12.546], [0.358, 5.767, 6.111], [0.25, 3.504, 9.78], [0.871, 9.139, 10.383], [5.62, 6.753, 7.574], [9.351, 6.058, 8.637], [1.558, 6.02, 10.191], [8.722, 4.98, 9.654], [4.083, 9.208, 6.096], [7.478, 6.146, 11.968], [1.215, 5.877, 11.782], [9.804, 0.37, 7.33], [9.648, 7.403, 9.471], [4.896, 7.964, 5.372], [0.142, 5.61, 7.732], [4.504, 1.344, 8.095], [8.184, 0.168, 11.4], [9.274, 6.378, 14.067], [0.369, 1.413, 8.035], [4.37, 0.25, 5.672], [6.133, 5.821, 12.877], [9.456, 5.36, 5.376], [2.203, 5.178, 12.822], [3.315, 7.041, 8.677], [1.704, 8.819, 11.735], [6.559, 0.246, 11.609], [8.207, 6.273, 7.523], [3.06, 4.377, 6.431], [7.349, 2.369, 7.119], [6.663, 4.73, 21.999], [8.382, 5.098, 26.094], [4.885, 7.904, 26.15], [6.706, 10.008, 22.018], [-0.365, 9.056, 25.719], [8.384, 10.347, 26.095], [6.632, 3.805, 25.723], [1.754, 4.726, 15.577], [-0.366, 7.586, 24.328], [-0.368, 5.061, 24.136], [1.382, 5.098, 26.09], [3.174, 0.64, 20.381], [5.949, 7.012, 17.76], [1.384, 1.222, 24.62], [8.187, 5.552, 16.395], [6.636, 9.054, 25.723], [4.88, 2.655, 26.15], [4.883, 1.218, 24.625], [-0.367, 3.806, 25.718], [6.631, 2.334, 24.337], [1.292, 3.634, 22.245], [1.384, 6.472, 24.62], [4.931, 2.176, 20.774], [3.142, 10.311, 24.137], [4.884, 8.885, 22.2], [1.384, 7.908, 26.145], [3.139, 5.062, 24.138], [3.134, 3.805, 25.72], [1.415, 6.144, 22.543], [1.26, 8.877, 22.136], [1.461, 7.241, 20.82], [6.634, 7.585, 24.334], [8.572, 8.922, 22.101], [6.69, 8.484, 20.583], [6.633, 5.058, 24.14], [8.342, 2.168, 20.748], [2.995, 0.695, 18.358], [-0.406, 4.729, 22.052], [3.136, 7.586, 24.332], [8.381, 1.219, 24.623], [8.56, 6.966, 18.625], [4.929, 3.682, 22.268], [8.292, 1.073, 15.828], [4.992, 6.261, 22.355], [6.633, 10.309, 24.14], [1.241, 2.241, 20.635], [4.883, 5.096, 26.097], [8.295, 6.207, 22.467], [4.514, 4.155, 16.726], [6.621, 3.339, 20.431], [-0.368, 10.311, 24.136], [-0.322, 10.135, 22.021], [8.387, 7.907, 26.146], [3.072, 10.021, 22.04], [3.137, 9.056, 25.721], [-0.369, 2.334, 24.329], [8.468, 7.383, 20.769], [8.35, 3.616, 22.277], [4.824, 0.902, 22.45], [0.122, 9.089, 15.321], [4.885, 6.469, 24.624], [3.134, 2.336, 24.331], [8.383, 6.47, 24.622], [4.884, 10.346, 26.099], [1.385, 10.348, 26.089], [8.394, 0.943, 22.475], [1.382, 2.658, 26.144], [6.657, 0.818, 20.57], [3.078, 4.644, 22.043], [1.414, 0.943, 22.398], [8.384, 2.657, 26.148], [4.656, 1.99, 18.686], [3.788, 1.176, 16.465], [3.002, 5.939, 20.538], [7.27, 9.704, 17.784], [3.115, 3.173, 20.634], [8.846, 7.385, 12.446], [1.58, 1.97, 18.653], [1.601, 10.032, 14.803], [1.393, 9.954, 12.833], [1.381, 7.061, 18.645], [5.321, 2.552, 14.729], [9.529, 2.487, 14.713], [0.269, 8.422, 18.079], [0.372, 3.402, 13.491], [3.12, 8.495, 20.613], [3.566, 4.644, 10.397], [-0.272, 8.686, 19.942], [8.76, 0.518, 17.561], [7.919, 7.061, 15.278], [7.311, 5.643, 18.259], [2.214, 3.536, 13.879], [8.188, 1.953, 18.521], [3.608, 6.8, 16.341], [-0.443, 0.871, 20.466], [2.848, 5.305, 17.057], [4.48, 9.411, 18.395], [7.868, 3.217, 13.996], [6.427, 6.213, 14.442], [1.604, 9.732, 17.896], [4.838, 7.515, 20.763], [1.058, 1.32, 15.016], [-0.337, 6.184, 20.684], [5.634, 8.827, 17.13], [10.197, 5.242, 11.738], [-0.459, 3.402, 20.42], [5.259, 2.374, 16.76], [6.991, 5.907, 20.285]]}, "run_times": ["melt and quench of 2 cells with the learned potential PET-MAD, 64 runs (180 atoms): 2,871 to 10,060 s each on 4 vCPUs (AMD EPYC, Intel Xeon).", "r²SCAN relaxation, 128 runs (180 atoms): 181 to 1,734 s each on 16 vCPUs (AMD EPYC, Intel Xeon).", "HSE06 single point, 4 runs (180 atoms): 1,315 to 2,470 s each on 16 vCPUs (Intel Xeon)."]}